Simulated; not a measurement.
{"formula": "La4Mg3Al", "space_group": "P4/mmm", "property": "relaxed structure and formation energy", "method": {"name": "r²SCAN", "program": "dft", "known_error": "On alloys and other crystals with few anions or none in our tests, it missed measured formation enthalpies by 0.05 eV per atom and volumes by 1.5% on average. Its competing phases and elements may have used any of our builds. Put on one zero, their energies agreed within 0.13 meV per atom in nine of ten, but about one magnetic run in fifty ended in another state."}, "notes": ["A learned potential took the relaxation's first steps, and DFT finished it. No distortion of lower symmetry was looked for, except any that an order of spins or orbitals brings, so the crystal may be unstable against one.", "The states at the Fermi level are averaged over about 0.1 eV.", "A label such as La1 counts that element's sites, in the structure's order.", "The formation energy is relative to double hcp La, hcp Mg and fcc Al."], "values": {"formation_energy_eV_per_atom": null, "energy_above_hull_meV_per_atom": null, "cohesive_energy_eV_per_atom": 3.25, "band_gap_eV": 0.0, "states_at_fermi_level_per_eV_per_atom": 0.82, "unenhanced_sommerfeld_coefficient_mJ_per_K2_per_mol_of_atoms": 1.93, "density_g_per_cm3": 4.46, "volume_Å3_per_atom": 30.52, "magnetic_order": "antiferromagnetic", "kind_of_order_is_decided_in_this_method": true, "net_moment_μB_per_formula_unit": 0.0, "dimensions_of_bonding": 3, "is_polar": false, "nearest_neighbours_Å": {"La–Al": 3.3, "La–Mg": 3.42}, "neighbours": {"La1": "8 Mg (4 at 3.42 and 4 at 3.45 Å) and 4 La at 3.90 Å", "La2": "4 Al at 3.30 Å, 4 Mg at 3.48 Å and 5 La (1 at 3.62 and 4 at 3.90 Å)", "Mg1": "8 La at 3.45 Å", "Mg2": "8 La (4 at 3.42 and 4 at 3.48 Å)", "Al": "8 La at 3.30 Å [cube]"}, "shortest_distances_of_other_pairs_Å": {"Mg–Mg": 3.9, "Al–Al": 3.9, "Mg–Al": 3.93}, "lowest_mixture_of_other_formulas": [{"formula": "LaMg2", "space_group": "Fd-3m", "share_of_atoms": 0.562, "formation_energy_eV_per_atom": -0.15, "structure_is_from": "the Materials Project"}, {"formula": "La3Al", "space_group": "P6_3/mmc", "share_of_atoms": 0.375, "formation_energy_eV_per_atom": null, "structure_is_from": "the Materials Project"}, {"formula": "LaAl", "space_group": "Cmcm", "share_of_atoms": 0.062, "formation_energy_eV_per_atom": -0.466, "structure_is_from": "the Materials Project"}], "energy_above_that_mixture_meV_per_atom": null}, "structure": {"cell": {"a": 3.902, "c": 16.033}, "sites": [["La", "2g", 0, 0, 0.1295], ["La", "2g", 0, 0, 0.387], ["Mg", "1c", 0.5, 0.5, 0], ["Mg", "2h", 0.5, 0.5, 0.2552], ["Al", "1d", 0.5, 0.5, 0.5]], "relaxed_in": "r²SCAN", "before_relaxation": {"source": "a guess, made by putting other elements into a known structure and scaling its cell", "space_group": "P4/mmm", "cell": {"a": 3.881, "c": 16.017}, "sites": [["La", "2g", 0, 0, 0.1311], ["La", "2g", 0, 0, 0.3863], ["Mg", "1c", 0.5, 0.5, 0], ["Mg", "2h", 0.5, 0.5, 0.2578], ["Al", "1d", 0.5, 0.5, 0.5]]}}, "notes_on_the_results": {"notes": ["The hull is built from a list of measured and predicted phases of these elements, in the same method. Most of those were relaxed by a learned potential and then loosely by DFT, which in a few left the potential's cell as it was. Unlike the crystal, the competing phases and elements weren't searched for opposed orders of spins that no one atom holds, which could lower some of them.", "Another structure of this formula, one from Alexandria in space group R-3m, lies 4 meV per atom below the crystal, which counts as a tie, and has nearly the same volume.", "Each spin is spread over several atoms or lies between them. The spin density's absolute value adds up to 0.76 μB per formula unit, and the moments within atomic spheres, without their signs, to 0.35. The state that counts as parallel spins has a net moment of 0.58 μB per formula unit. DFT often gives a metal weak moments that the real one lacks, so this one's may not be real.", "Another opposed order of its spins, which wasn't relaxed, may lie as low, and would have somewhat different moments and bands."]}, "run_times": {"relaxation_and_ground_state": ["The learned potential PET-MAD, first guess at the structure, which DFT may not use (8 atoms): 11 s on 4 vCPUs (Intel Xeon).", "r²SCAN single point, 8 runs (8 atoms): from 13 s (243 k-points, light settings) to 54 s (243 k-points, spin-polarised, light settings) on 4 vCPUs (Intel Xeon), summing to 4.4 min.", "r²SCAN single point, 5 runs (spin-polarised): from 5 s (16 atoms, 100 k-points, light settings) to 19 s (16 atoms, 98 k-points, light settings) on 16 vCPUs, summing to 59 s.", "r²SCAN relaxation (8 atoms, 196 k-points, spin-polarised, 7 steps): 18 s on 16 vCPUs (AMD EPYC).", "r²SCAN single point, 13 runs (spin-polarised): from 8 s (8 atoms, 100 k-points, light settings) to 1.9 min (16 atoms, 196 k-points) on 4 vCPUs (Intel Xeon), summing to 9.0 min.", "r²SCAN single point with band energies (16 atoms, 196 k-points, bands at 90 k-points, spin-polarised): 3.4 min on 4 vCPUs (Intel Xeon).", "Together these used 89 vCPU-minutes."]}}